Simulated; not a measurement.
{"formula": "AgCu2TaSe4", "space_group": "P-42m", "property": "spin–orbit splittings at the band edges", "method": {"name": "r²SCAN with spin–orbit coupling", "program": "dft", "known_error": "In our tests on 11 semiconductors with no atom heavier than tellurium, r²SCAN's split-off energies were typically 5% under the measured ones (in Carrier and Wei, arXiv:cond-mat/0403409), while its gaps are usually too narrow, and its spin splittings have had only one test against measurement (Sakano et al., arXiv:1205.3005)."}, "notes": ["The bands, and so the gap, were made self-consistent with spin–orbit coupling, with no atom moved.", "Coordinates of k are in the reciprocal axes of the conventional cell.", "The remaining notes are on the crystal's structure and ground state.", "r²SCAN+rVV10 puts Cu's and Ag's filled d levels too high, so such a compound's gap is typically 0.6 to 1.1 eV too narrow, and can close."], "values": {"r²SCAN_gap_without_the_coupling_eV": 1.7, "r²SCAN_gap_with_the_coupling_eV": 1.66, "valence_top_at": "A", "conduction_bottom_at": "near k = (0.04, 0, 0.5)", "valence_spin_splitting_meV": 0, "valence_spin_splitting_coefficient_α_eV_Å": "under 0.05", "conduction_spin_splitting_meV": 34, "conduction_spin_splitting_coefficient_α_eV_Å": 0.36}, "structure": {"cell": {"a": 5.651, "c": 6.056}, "sites": [["Ag", "1a", 0, 0, 0], ["Cu", "2f", 0.5, 0, 0.5], ["Ta", "1c", 0, 0, 0.5], ["Se", "4n", 0.2555, 0.2555, 0.2748]], "relaxed_in": "r²SCAN+rVV10", "starting_structure": "a calculated one, made by putting other elements into a structure from the Materials Project or the Crystallography Open Database and relaxing it with the learned potential PET-OMat"}, "ground_state": {"method": "r²SCAN+rVV10", "program": "dft", "energy_above_hull_meV_per_atom": 0, "magnetic_order": "none"}, "notes_on_the_results": {"notes": ["Without the coupling, the valence edge at A has three levels within 180 meV. With it, the second pair of levels there lies 33 meV lower than the first, and the third 203 meV lower. The closest fit to one threefold level has a split-off energy of 56 meV. That doesn't count as a value, since unrelated levels can fit an energy so far under their spread by chance.", "Without the coupling, the conduction edge isn't a threefold level that lies clear of the other bands, so it gets no split-off energy.", "Spins at the valence edge: the band's two branches lie within 1 meV of each other. Near A they have no splitting that is linear in k, or one with a coefficient under 0.05 eV Å. The fit gives about 0.036, which is too small to be resolved here.", "Spins at the conduction edge: the band's two branches lie 34 meV apart. The edge lies 0.046 Å⁻¹ from Z, where time reversal makes them meet, and 7.8 meV lower than the band there. Near Z they part by 2αk, with a linear coefficient α of 0.36 eV Å across [0 0 1] and next to nothing along it. The spins turn the opposite way to k as k goes round the point, in Dresselhaus's pattern. Their component along any one axis makes up at most 50% of their squared length, with each direction of k weighted by its splitting squared. Rashba's pattern makes up 0% of the spins' squared length, with the same weights."]}, "run_times": {"this_property": ["r²SCAN single point, 2 runs (8 atoms): 6 s (48 k-points) and 15 s (192 k-points) on 4 vCPUs (AMD EPYC).", "r²SCAN single point with band energies, 2 runs (8 atoms, 48 k-points): 6 s (bands at 13 k-points) and 16 s (bands at 41 k-points) on 4 vCPUs (AMD EPYC).", "r²SCAN+SOC single point with band energies (8 atoms, 48 k-points, with a search for the band edges over many further k-points): 33 s on 16 vCPUs (AMD EPYC).", "Together these used 12 vCPU-minutes."]}}